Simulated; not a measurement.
{"material": "amorphous Nb₀.₅Si₀.₅O₁.₉₃N₀.₂₁ on GaN", "family": "amorphous insulators on GaN and silicon carbide", "design": {"channel": "GaN", "host": "Si", "guest": "Nb", "share": 0.5, "nitrogen": 0.1}, "what": "one cell of amorphous Nb₀.₅Si₀.₅O₁.₉₃N₀.₂₁", "formula": "Nb17N7O66Si17", "method": "Quenched from the melt with the learned potential PET-MAD, which also gave the vibrations, and relaxed with its cell in r²SCAN (our DFT code). The gap with vibrations is from one snapshot, so its difference from the gap at rest is noisy. A gap is at Γ. It passes over one filled level for every 20 anions, and up to as many empty ones that are spread over fewer than ten atoms. The optical permittivity is from r²SCAN in VASP.", "check_against_measurements": {"summary": "Barriers for holes were compared with 18 photoemission values from three groups, mostly of simple oxides on GaN. A change of insulator within one group's values was 0.63 eV off, against 1.03 eV for predicting no change, but among the metal oxides alone it was hardly better than predicting no change. Barriers for electrons failed the same check (1.6 eV off, no better than no change), and oxynitrides, the interface's own dipole and the other properties are unchecked.", "properties": {"barrier for holes": {"bar": "missed, with an error in a change of 0.63 eV, where 0.5 was allowed and predicting no change gives 1.03", "least_change_taken_as_resolved": "0.65 eV"}}, "failed": {"barrier for electrons": "an error in a change of 1.63 eV, against a bar of 0.50 and 1.60 for predicting no change"}}, "known_limit": "Against 12 measured cases on GaN and SiC, ten of this method's conduction edges were within about 0.8 eV, as often high as low. MgO's was about 3 eV too low, and that of an oxide of Al and Ti 1.5 eV too high. So a change in the barrier for electrons between insulators was no better than predicting none.", "caveats": ["By our own rule, a cell is partly crystallised if its cations' strongest Bragg peak is over half a perfect crystal's. Glassy ones have 0.15 to 0.4 of it, and some lie between.", "The hybrid's gaps of these glasses can miss those of real films by about 2 eV either way. Silica's is 9.9 eV against a measured 8.9 (Afanas'ev and Stesmans, 2000), and MgO's barriers on GaN are 2.3 eV for holes and 0.1 for electrons, against a measured 1.2 and 2.8 (Supardan and colleagues, 2019)."], "quench_ps": 13.8, "partly_crystallised": false, "gap_ev": {"r2scan": 3.229, "hse06": 4.166, "dielectric_dependent_pbe0": 5.466, "dielectric_dependent_pbe0_with_vibrations": 5.475}, "cations": {"Nb": {"anions_around": 5.0, "median_bond_angstrom": 1.936}, "Si": {"anions_around": 4.0, "median_bond_angstrom": 1.625}}, "largest_force_left_ev_angstrom": 0.057, "structure_from_learned_potential": {"lattice_angstrom": [[12.014, 0.0, 0.0], [0.0, 12.014, 0.0], [0.0, 0.0, 12.014]], "sites_fractional": [["O", 0.2253, 0.0887, 0.3207], ["O", 0.0769, 0.4494, 0.7217], ["O", 0.4336, 0.2926, 0.2153], ["O", 0.5331, 0.8855, 0.9106], ["Nb", 0.346, 0.8308, 0.1706], ["Nb", 0.5797, 0.9255, 0.7487], ["Nb", 0.5964, 0.7856, 0.0058], ["Si", 0.4256, 0.2089, 0.5019], ["Nb", 0.2981, 0.4338, 0.4125], ["Si", 0.5771, 0.649, 0.7799], ["O", 0.949, 0.4172, 0.3693], ["O", 0.6141, 0.7678, 0.7316], ["O", 0.742, 0.8265, 0.9424], ["O", 0.8945, 0.924, 0.0549], ["O", 0.2474, 0.5944, 0.6985], ["O", 0.6861, 0.4435, 0.3558], ["O", 0.8597, 0.2106, 0.3656], ["Si", 0.9295, 0.3058, 0.2964], ["O", 0.7068, 0.9628, 0.657], ["O", 0.2782, 0.1877, 0.0882], ["O", 0.5257, 0.238, 0.4132], ["O", 0.0558, 0.5996, 0.265], ["O", 0.5693, 0.4893, 0.1924], ["Nb", 0.6564, 0.8895, 0.3215], ["O", 0.6597, 0.2693, 0.2033], ["N", 0.8438, 0.6418, 0.3775], ["O", 0.8196, 0.4075, 0.7313], ["O", 0.33, 0.546, 0.8944], ["O", 0.4502, 0.4526, 0.3881], ["N", 0.4559, 0.9407, 0.6694], ["O", 0.6918, 0.664, 0.0949], ["O", 0.9837, 0.0342, 0.3337], ["Si", 0.2796, 0.4577, 0.9807], ["Si", 0.797, 0.9241, 0.5668], ["Si", 0.3436, 0.983, 0.5968], ["O", 0.7119, 0.6196, 0.5501], ["O", 0.8139, 0.5252, 0.9573], ["N", 0.7382, 0.8403, 0.4672], ["O", 0.6416, 0.6989, 0.3407], ["Si", 0.8608, 0.0743, 0.3752], ["O", 0.9037, 0.7063, 0.0291], ["Nb", 0.8029, 0.556, 0.664], ["O", 0.4578, 0.6155, 0.7285], ["O", 0.3463, 0.2045, 0.794], ["O", 0.5399, 0.2975, 0.8285], ["O", 0.2346, 0.0582, 0.9094], ["O", 0.6652, 0.5509, 0.7555], ["Si", 0.3905, 0.2624, 0.0928], ["Nb", 0.1009, 0.1019, 0.253], ["O", 0.1038, 0.6768, 0.4844], ["O", 0.05, 0.2523, 0.2648], ["Si", 0.2432, 0.1182, 0.7884], ["Nb", 0.2246, 0.7816, 0.419], ["O", 0.3186, 0.9662, 0.0929], ["O", 0.1293, 0.1916, 0.7682], ["Si", 0.9418, 0.7795, 0.7317], ["Si", 0.8746, 0.8232, 0.9664], ["O", 0.5639, 0.6624, 0.9151], ["Nb", 0.0845, 0.3338, 0.8199], ["O", 0.3185, 0.2875, 0.4667], ["O", 0.8269, 0.5429, 0.1754], ["Si", 0.2396, 0.065, 0.0435], ["Si", 0.8125, 0.6126, 0.061], ["O", 0.8527, 0.6757, 0.7481], ["N", 0.766, 0.0084, 0.29], ["O", 0.5369, 0.958, 0.3555], ["Si", 0.3532, 0.5409, 0.7614], ["Nb", 0.7725, 0.0005, 0.1211], ["O", 0.3557, 0.8262, 0.3214], ["O", 0.4797, 0.1866, 0.0251], ["Nb", 0.6876, 0.5609, 0.2536], ["O", 0.6037, 0.0806, 0.8195], ["N", 0.9458, 0.5475, 0.5738], ["O", 0.2774, 0.8815, 0.5317], ["Si", 0.7702, 0.2622, 0.1243], ["Nb", 0.97, 0.5687, 0.4105], ["O", 0.1189, 0.0498, 0.1016], ["Nb", 0.6021, 0.1834, 0.9292], ["Nb", 0.8182, 0.3856, 0.889], ["Nb", 0.1068, 0.5853, 0.6237], ["O", 0.1965, 0.3714, 0.9169], ["O", 0.3762, 0.3803, 0.0298], ["O", 0.9451, 0.8395, 0.8529], ["O", 0.0575, 0.7166, 0.7041], ["Nb", 0.1964, 0.5815, 0.2184], ["O", 0.4735, 0.2502, 0.6213], ["O", 0.4755, 0.7707, 0.1158], ["Si", 0.7362, 0.7028, 0.4461], ["O", 0.3816, 0.0826, 0.5118], ["N", 0.9572, 0.3261, 0.909], ["O", 0.6679, 0.0643, 0.0285], ["O", 0.8382, 0.1446, 0.1271], ["Nb", 0.5568, 0.3481, 0.3016], ["O", 0.2405, 0.7236, 0.1441], ["O", 0.205, 0.5184, 0.0723], ["O", 0.8991, 0.8595, 0.6327], ["O", 0.3729, 0.4116, 0.727], ["O", 0.1339, 0.8492, 0.3328], ["O", 0.1914, 0.4837, 0.5165], ["O", 0.8635, 0.3399, 0.1828], ["Si", 0.4356, 0.2925, 0.7427], ["O", 0.6641, 0.8758, 0.1548], ["O", 0.2742, 0.6254, 0.3523], ["O", 0.844, 0.034, 0.5026], ["O", 0.2526, 0.0328, 0.6864], ["O", 0.2303, 0.4298, 0.274], ["N", 0.7294, 0.2854, 0.9849]]}, "structure_after_r2scan": {"lattice_angstrom": [[12.25, -0.015, 0.079], [-0.015, 11.874, 0.101], [0.079, 0.101, 11.982]], "sites_fractional": [["O", 0.2121, 0.1038, 0.3258], ["O", 0.0807, 0.4512, 0.7266], ["O", 0.4328, 0.2941, 0.2136], ["O", 0.5353, 0.8844, 0.9096], ["Nb", 0.3513, 0.8302, 0.1762], ["Nb", 0.5822, 0.9266, 0.7484], ["Nb", 0.5978, 0.7833, 0.0059], ["Si", 0.4245, 0.2101, 0.5052], ["Nb", 0.2978, 0.4374, 0.4141], ["Si", 0.5789, 0.6465, 0.7802], ["O", 0.9392, 0.4195, 0.3657], ["O", 0.6152, 0.7673, 0.7304], ["O", 0.7407, 0.8342, 0.9412], ["O", 0.893, 0.9295, 0.0489], ["O", 0.2527, 0.5998, 0.6907], ["O", 0.6834, 0.4403, 0.3541], ["O", 0.8528, 0.2114, 0.3601], ["Si", 0.9199, 0.3098, 0.2901], ["O", 0.7111, 0.9644, 0.6602], ["O", 0.2783, 0.1895, 0.0911], ["O", 0.5221, 0.2373, 0.4134], ["O", 0.0607, 0.6006, 0.2668], ["O", 0.5716, 0.4916, 0.1891], ["Nb", 0.6544, 0.888, 0.3225], ["O", 0.6536, 0.2666, 0.2026], ["N", 0.8541, 0.6515, 0.3806], ["O", 0.8195, 0.4029, 0.733], ["O", 0.3213, 0.5486, 0.8907], ["O", 0.449, 0.4527, 0.3836], ["N", 0.4607, 0.9399, 0.6696], ["O", 0.6941, 0.6612, 0.0869], ["O", 0.9789, 0.0353, 0.3295], ["Si", 0.2755, 0.457, 0.9796], ["Si", 0.7952, 0.9232, 0.5657], ["Si", 0.3475, 0.9802, 0.6009], ["O", 0.7168, 0.6132, 0.5477], ["O", 0.8214, 0.5202, 0.9608], ["N", 0.7332, 0.8397, 0.4698], ["O", 0.6495, 0.6955, 0.3409], ["Si", 0.857, 0.0736, 0.3696], ["O", 0.9016, 0.71, 0.0222], ["Nb", 0.8049, 0.5522, 0.6638], ["O", 0.4613, 0.6131, 0.7302], ["O", 0.3473, 0.2033, 0.7957], ["O", 0.5358, 0.3002, 0.8296], ["O", 0.2391, 0.0555, 0.9147], ["O", 0.6681, 0.55, 0.756], ["Si", 0.3897, 0.2633, 0.0921], ["Nb", 0.0944, 0.1089, 0.2513], ["O", 0.1082, 0.6791, 0.4851], ["O", 0.038, 0.259, 0.2534], ["Si", 0.2467, 0.1154, 0.7921], ["Nb", 0.2307, 0.7809, 0.4227], ["O", 0.3203, 0.9681, 0.1016], ["O", 0.1344, 0.188, 0.771], ["Si", 0.9398, 0.778, 0.7279], ["Si", 0.8715, 0.8292, 0.9608], ["O", 0.5649, 0.6597, 0.9158], ["Nb", 0.0858, 0.3294, 0.8227], ["O", 0.3204, 0.2909, 0.4736], ["O", 0.8301, 0.5518, 0.1793], ["Si", 0.2411, 0.0652, 0.0488], ["Si", 0.8153, 0.6129, 0.059], ["O", 0.8537, 0.6724, 0.748], ["N", 0.7646, 0.0054, 0.2873], ["O", 0.5372, 0.9586, 0.3542], ["Si", 0.3526, 0.5435, 0.7589], ["Nb", 0.7685, 0.9983, 0.1173], ["O", 0.3649, 0.8164, 0.3268], ["O", 0.477, 0.186, 0.0258], ["Nb", 0.6882, 0.559, 0.2517], ["O", 0.6019, 0.0831, 0.8179], ["N", 0.9488, 0.5492, 0.5765], ["O", 0.2833, 0.8781, 0.5363], ["Si", 0.7624, 0.2608, 0.1232], ["Nb", 0.9718, 0.5694, 0.412], ["O", 0.1209, 0.0495, 0.1041], ["Nb", 0.5984, 0.1841, 0.9293], ["Nb", 0.8218, 0.3813, 0.8901], ["Nb", 0.1102, 0.5858, 0.6256], ["O", 0.1926, 0.3688, 0.9214], ["O", 0.3739, 0.3823, 0.0268], ["O", 0.9397, 0.8453, 0.8451], ["O", 0.0557, 0.7168, 0.7044], ["Nb", 0.1981, 0.5787, 0.2204], ["O", 0.4742, 0.2509, 0.623], ["O", 0.4775, 0.7721, 0.1158], ["Si", 0.7418, 0.7021, 0.4459], ["O", 0.3812, 0.0825, 0.5143], ["N", 0.9575, 0.3181, 0.9086], ["O", 0.6627, 0.0645, 0.0294], ["O", 0.8322, 0.1439, 0.126], ["Nb", 0.5523, 0.3483, 0.3005], ["O", 0.2483, 0.7226, 0.1489], ["O", 0.2047, 0.5177, 0.0742], ["O", 0.8974, 0.8555, 0.6254], ["O", 0.3702, 0.4122, 0.7268], ["O", 0.1506, 0.8556, 0.3325], ["O", 0.1888, 0.4818, 0.5177], ["O", 0.8519, 0.3438, 0.1778], ["Si", 0.4348, 0.2934, 0.7439], ["O", 0.6639, 0.8715, 0.1563], ["O", 0.2761, 0.6191, 0.3545], ["O", 0.8409, 0.0344, 0.4988], ["O", 0.259, 0.0272, 0.6931], ["O", 0.2303, 0.4249, 0.2777], ["N", 0.7256, 0.2835, 0.9828]]}, "run_times": ["r²SCAN and HSE06 on the channel's crystal in our DFT code (4 atoms): 11 s on 16 vCPUs (Intel Xeon).", "melt, quench and vibrations of the glass with PET-MAD, 6 runs (107 atoms): 1,673 to 2,183 s each on 4 vCPUs (AMD EPYC).", "r²SCAN relaxation of the glass in our DFT code, 6 runs (107 atoms): 275 to 1,195 s each on 16 vCPUs (Intel Xeon).", "levels of the glass in our DFT code, once with HSE06 and twice with dielectric-dependent PBE0, 6 runs (107 atoms): 284 to 1,560 s each on 16 vCPUs (Intel Xeon).", "melt and quench of the insulator on the channel with PET-MAD, 10 runs (290 atoms): 813 to 2,011 s each on 16 vCPUs (AMD EPYC, Intel Xeon).", "r²SCAN relaxation of the stack in our DFT code, 10 runs (380 atoms): 601 to 1,205 s each on 16 vCPUs (Intel Xeon)."]}